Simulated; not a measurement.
{"formula": "CoCO3", "space_group": "R-3c", "property": "vacancy", "of": {"defect": "C vacancy", "charge": 0}, "method": {"name": "r²SCAN+U (U = 2.3 eV on Co) supercell, relaxed in a fixed cell", "program": "dft", "known_error": ""}, "notes": ["It is in an antiferromagnetic supercell of 130 atoms that repeats every 10.9 Å.", "No start put an electron or a hole on a chosen atom, so a lower state in which one is trapped may have been missed.", "In the compound the chemical potential of C is at most its element's, and wherever it is lower, the vacancy costs less by as much.", "Only the neutral defect was calculated, though in a crystal with a gap a charged one may cost less.", "The remaining notes are on the crystal's structure and ground state.", "In our tests on oxides, the gap in r²SCAN with a U missed measured ones by 0.5 eV on average, and was about as often too wide as too narrow.", "r²SCAN+U can choose the wrong magnetic order, or give one to a crystal that really has none."], "structure": {"cell": {"a": 4.673, "c": 14.862}, "sites": [["Co", "6b", 0, 0, 0], ["C", "6a", 0, 0, 0.25], ["O", "18e", 0.275, 0, 0.25]], "relaxed_in": "r²SCAN+U (U = 2.3 eV on Co)", "starting_structure": "a measured one from the Crystallography Open Database"}, "values": {"formation_energy_with_its_atom_put_in_its_element_eV": 6.84, "the_same_with_no_atom_moved_eV": 9.99, "element_as": "graphite (space group P6_3/mmc)", "change_of_net_moment_muB": 0.0}, "ground_state": {"method": "r²SCAN+U", "program": "dft", "energy_above_hull_meV_per_atom": 0, "magnetic_order": "antiferromagnetic"}, "notes_on_the_results": {"notes": ["Relaxing moves the nearest atoms: 3 O by between 1.12 Å inwards and 0.07 Å outwards. The distances that shorten by 0.4 Å or more, to under 3.6 Å, are 2 O–O from 2.23 to 1.44 Å, 2 Co–O from 4.06 to 3.03 Å, 2 O–O from 3.88 to 3.14 Å and 1 O–O from 4.67 to 3.55 Å.", "The crystal's gap in r²SCAN+U is 3.24 eV, and the vacancy leaves 2.0 electrons in it, about 0.8 eV above the valence band. Its empty levels lie down to about 0.1 eV under the conduction band.", "A learned potential (PET-OMat) gave DFT its first guess. It also pushed the atoms around this vacancy to look for other minima, and the lowest that it reached in that way led DFT to the form that counts. Such a search can miss a still lower one. Two further starting structures for DFT had a new bond between two of the vacancy's anions, or one anion moved into the empty site. Those gave no clearly lower form. Also relaxed: the same site from the undistorted crystal, 1.56 eV higher (its largest move is O's 0.27 Å and its highest filled level lies about 0.6 eV above the valence band)."]}, "run_times": {"this_property": ["The learned potential PET-OMat, relaxations of a supercell with a vacancy (129 atoms, 1 defect position): 2.0 min on 16 vCPUs (AMD EPYC).", "r²SCAN+U relaxation in a fixed cell, 5 runs (2×2×2 k-mesh, spin-polarised): from 2.4 min (129 atoms, 7 steps) to 12 min (129 atoms, 21 steps) on 16 vCPUs, summing to 27 min.", "r²SCAN+U single point, 2 runs (10 atoms, spin-polarised): 14 s (104 k-points) and 86 s (351 k-points) on 4 vCPUs.", "r²SCAN+U single point, 2 runs (129 atoms, spin-polarised): 1.9 min (2×2×2 k-mesh) and 5.2 min (3×3×3 k-mesh) on 16 vCPUs (Intel Xeon).", "Together these used 9.9 vCPU-hours.", "Its runs, timed or not, include those on the perfect crystal, but not any shared ones behind its element's energy."]}}